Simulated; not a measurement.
{"formula": "NbPS6", "space_group": "I4_1/acd", "property": "refractive index and optical absorption", "method": {"name": "r²SCAN+rVV10 by independent particles, moved to HSE06's gap, without excitons, local fields, phonons or spin–orbit coupling", "program": "dft", "known_error": "In our tests on 54 crystals with direct gaps over 1.2 eV, it missed the refractive index measured below the gap by 3% on average, while Abbe numbers were about a quarter too high, and absorption near the edge was often only half the measured."}, "notes": ["The onsets share the error of HSE06's gap. In our tests on 150 semiconductors to which it gave 1 to 4 eV, HSE06 missed the measured gap by 0.3 eV on average, and was up to about 1 eV too narrow in ionic ones."], "caution": "Some of these results are doubtful; see the notes after them.", "values": {"refractive_index_at_long_wavelengths": 2.45, "electronic_permittivity": 6.02, "refractive_index_at_589_nm": 2.78, "refractive_index_at_589_nm_by_polarisation": {"across c": 2.76, "along c": 2.83}, "birefringence_at_long_wavelengths": 0.02, "birefringence_at_589_nm": 0.065, "abbe_number": null, "onset_of_direct_absorption_at_1_per_μm_eV": 1.69, "onset_above_band_gap_eV": 0.41, "onset_of_direct_absorption_at_10_per_μm_eV": 2.58, "direct_absorption_at_589_nm_per_μm": 2.5, "efficiency_of_an_ideal_solar_cell_0.5_μm_thick_by_direct_absorption_percent": 22.3}, "structure": {"origin_choice": 2, "cell": {"a": 15.948, "c": 13.201}, "sites": [["Nb", "16f", 0.0757, 0.3257, 0.125], ["P", "16e", 0.4307, 0, 0.25], ["S", "32g", 0.0012, 0.0304, 0.6255], ["S", "32g", 0.0439, 0.2041, 0.0015], ["S", "32g", 0.1454, 0.1025, 0.768]], "relaxed_in": "r²SCAN+rVV10", "starting_structure": "a guess, made by putting other elements into another crystal's structure, and relaxing or resizing it with learned potentials"}, "ground_state": {"method": "r²SCAN+rVV10", "program": "dft", "energy_above_hull_meV_per_atom": 1, "magnetic_order": "none"}, "notes_on_the_results": {"notes": ["Every transition is moved up by 0.62 eV, which makes the least direct gap 1.27 eV, as in HSE06. That is also its band gap.", "The transition across r²SCAN+rVV10's least direct gap, at Γ, is forbidden or nearly so: its Kane energy 2|p|²/m is under 0.01 eV. The first transition at that point whose mean Kane energy is 1 eV or more lies 2.26 eV higher.", "Direct absorption that is under 1 per μm, but can still matter in a thick piece, begins at the least direct gap of 1.27 eV.", "Some polarisation reaches 1 per μm at 1.53 eV, and at 1.69 eV all of them do, a spread of 0.16 eV. By axis, it is first reached at 1.53 eV across c and 1.69 eV along c. In between, the strongest absorption falls back to 1.0 per μm, at 1.67 eV.", "Up to 8 eV, the mean ε₂, smoothed by 0.1 eV, has peaks of 3.6 at 3.0 eV, 6.6 at 5.2 eV and 7.5 at 6.0 eV.", "Light of 589 nm lies above the direct gap, so the index there is the real part of a complex one, which we haven't tested and which can change fast with the wavelength. The mean index rises by 0.1333 from 656 to 486 nm, for an Abbe number of 13.4, which doesn't count, since the crystal absorbs at or near those wavelengths.", "Sunlight (AM1.5G) offers 36.6 mA/cm² above the band gap of 1.27 eV, of which a film 500 nm thick on a mirror, with no reflection at its front, absorbs 25.0. With only the radiative loss of a perfect absorber with that gap, a film's efficiency would be 22.3%.", "The remaining notes are on the crystal's structure and ground state.", "At its size, the gap in r²SCAN+rVV10 is typically 20 to 40% too narrow, by our tests, and can be under half the real one."]}, "run_times": {"this_property": ["HSE06 single point with band energies (64 atoms, 4 k-points, bands at 2 k-points): 46 s on 32 vCPUs (AMD EPYC).", "r²SCAN+rVV10 single point with independent-particle optics (64 atoms, 3×3×3 k-mesh, 556 bands, k·p interpolation between the k-points): 2.8 min on 16 vCPUs (AMD EPYC).", "r²SCAN+rVV10 single point with independent-particle optics (64 atoms, 3×3×3 k-mesh, 1 k-point for the optics, 135 empty bands): 78 s on 16 vCPUs (AMD EPYC).", "Together these used 90 vCPU-minutes."]}}